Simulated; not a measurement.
{"film": "amorphous In–Zn oxide (In:Zn = 2:1)", "defect": "an oxygen vacancy", "method": "Plane-wave PAW DFT in VASP 6.6.1, with the potentials In_d, Ga_d_GW, Zn, O and H, at 450 eV, in a periodic amorphous cell of about 72 metal atoms, made self-consistent at the one k-point (¼, ¼, ¼). Each run begins with a rough one in PBEsol, which in a charged cell gives a BRMIX warning, as it starts from neutral atoms. Every run is a single point at a structure that r²SCAN relaxed in our DFT code, in a cell that a learned potential had quenched. A defect's structure is a minimum from a search about one site. It needn't be the lowest there, nor its charge the stable one. The cell has one defect for about 100 O, and a uniform background cancels any charge. Its O are matched to the perfect film's by the least movement, which also names any vacant site, and a distance from the defect is from the nearest of that site and its H. r²SCAN and LAK are meta-GGAs, and HSE06 is a screened hybrid. A hyperfine coupling, as ESR or ENDOR sees it, is between the cell's one unpaired electron and a nucleus, with the atoms at rest, scalar relativity and no spin–orbit coupling. It has an isotropic (Fermi contact) part and a dipolar one, and its principal values include both. The core's polarisation is included for O, and left out for the metals. The nuclear g-factors are 5.586 for ¹H, −0.758 for ¹⁷O, 1.231 for ¹¹⁵In, 1.344 for ⁶⁹Ga and 0.350 for ⁶⁷Zn, from PySCF's table. An atom's spin is that within its own sphere, so the atoms' spins add up to less than one, and H's small sphere holds only about 37% of a neutral H atom's. The spread is the share of the atoms over which the spin lies, by the participation ratio of their spins' sizes. The pattern's standard deviation is that in field of all the ESR lines together, resolved splittings included, from the couplings of all the cell's In, Ga and H, taken as those isotopes, over all directions, at a g of 2 and in a much greater field. It isn't one line's width, and where one nucleus gives most of it, ESR may see separate lines. In, Ga and Zn count as bonded to O within 2.65, 2.35 and 2.5 Å, and to H within 2.45, 2.2 and 2.25, and H to O within 1.3.", "film's_making": "The film is modelled by 8 cubic, periodic and stoichiometric cells of 168 atoms, with no surface and no hydrogen of their own. A learned potential cooled each from a melt, at 30 K/ps from 1,900 to 700 K, at no pressure. Most compositions were cooled more slowly, but those like this one then tend to crystallise. r²SCAN relaxed the cells to zero pressure, though a cube keeps a shear stress of about 1 GPa, and aged them: it put a vacancy (neutral, and +2) or a proton at each O, or a hydride beside each metal atom, relaxed, undid that and relaxed again, and kept any form that was over 0.04 eV lower with no O–O or metal–metal bond. A wider search can still find lower ones. A sputtered or ALD film isn't made so, and its structure may differ.", "known_errors": "Such a form is almost never the stable one, and many sites have none. Of about 2,100, 99% lay over the mean of the two neighbouring charges in HSE06, and a neutral H atom by 1.7 to 3.2 eV. In eight small radicals in r²SCAN, each element's largest principal values were on average within 3% of those of PySCF with all electrons. In another, whose spin lies in a p orbital of O, r²SCAN's isotropic part there was 50% too large, and HSE06's 4%. At a Zn with spin in its d shell, the core's term that is left out can exceed the isotropic coupling. In six defects' cells in r²SCAN, four k-points moved the largest isotropic coupling by at most 3%, though in three the gap closed, so a larger cell, which wasn't tried, might not hold the electron so. LAK's and HSE06's values are at r²SCAN's structure, and would differ at their own. No second code has repeated a film.", "lab_check": "Against the largest principal values at ten nuclei, of interstitial Zn in ZnSe, H in CaF₂, muonium in MgO and the radicals ZnH, GaO and InO, HSE06's median miss was 5%, with eight within 30%, which passes our bars of 15% and three quarters. r²SCAN's was 5%, and LAK's 6%. But the only Ga and In among them, in GaO and InO, were 46 and 68% too small in HSE06, 30 and 44% in r²SCAN, and 10 and 12% in LAK. We found no measured coupling of a vacancy, or in a film.", "series": "Hyperfine couplings: oxygen vacancies in amorphous In–Zn oxide (In:Zn = 2:1)", "cell": {"name": "cell 5, site 156", "atoms_with_no_defect": "In48 Zn24 O96", "side_Å": 12.98, "film's_density_g/cm³": 6.48}, "charge": "+1", "metals_about_the_vacant_site_in_the_perfect_film": "In4", "atoms_within_4_Å_of_the_defect_or_described_below,_by_their_numbers_in_this_cell,_xyz_in_Å": "the vacant site: 0.00 0.00 0.00; In 31: -1.35 1.44 -0.55; In 41: 0.66 -1.90 -1.10; In 16: 1.82 0.46 1.42; O 147: 2.18 -1.00 0.00; O 98: -0.54 -2.43 0.55; O 148: 0.02 0.56 2.56; In 2: -0.68 -1.40 2.30; O 161: 1.22 2.49 0.83; O 133: -3.30 0.74 0.25; O 110: -0.29 3.00 -1.70; O 103: -0.53 -2.04 -2.79; O 157: -1.83 2.85 0.89; O 117: -2.47 1.14 -2.33; Zn 71: -0.28 3.06 2.05; O 162: -2.72 -0.76 2.38; O 165: -2.96 -2.11 -0.99; Zn 49: -3.60 -1.16 0.59; O 149: 1.18 -2.46 2.78; In 4: -2.33 -0.84 -3.11; In 46: -1.60 4.52 -2.45; In 8: -4.59 1.15 -1.42; In 6: -2.73 2.23 -4.15", "about_this_form": ["This form is a minimum in r²SCAN, but not in HSE06. Relaxing it in HSE06 in our DFT code led to another structure, with a move of 0.5 Å and a formation energy about 0.1 eV lower. All values here, HSE06's included, are at r²SCAN's structure.", "In r²SCAN this form's highest filled level lies over the conduction edge or within 0.6 eV of it, so in a larger cell the band may take its electrons."], "electrons": "one more than O²⁻, OH⁻, H⁻ and H₂ need", "spin's_spread": {"r²SCAN": 0.04, "LAK": 0.036, "HSE06": 0.029}, "atom_with_the_most_spin_in_its_sphere": {"r²SCAN": "In 31", "LAK": "In 31", "HSE06": "In 31"}, "nuclei,_which_are_any_H_and_the_atoms_with_the_most_spin_or_contact_density": [{"nucleus": "¹¹⁵In of atom 31", "neighbours": "O at 2.07, 2.13, 2.21 and 2.22 Å; nearest metal Zn at 3.24 Å", "from_the_defect_Å": 2.04, "in_the_perfect_film": "O at 2.07, 2.07, 2.11, 2.20 and 2.22 Å; nearest metal Zn at 3.23 Å", "moved_from_there_Å": 0.05, "spin_in_s,_p_and_d": {"r²SCAN": "0.126 0.093 0.001", "LAK": "0.138 0.103 -0.003", "HSE06": "0.148 0.093 0.003"}, "isotropic_coupling_MHz": {"r²SCAN": 3884, "LAK": 4060, "HSE06": 4169}, "principal_values_MHz": {"r²SCAN": [3791, 3793, 4069], "LAK": [3958, 3960, 4261], "HSE06": [4070, 4072, 4365]}}, {"nucleus": "¹⁷O of atom 133", "neighbours_(and_how_many_O_each_metal_has)": "Zn at 1.95 Å (4 O), In at 2.15 Å (6 O), In at 2.22 Å (4 O), In at 2.23 Å (6 O)", "from_the_defect_Å": 3.39, "in_the_perfect_film": "Zn at 1.95 Å (4 O), In at 2.12 Å (6 O), In at 2.22 Å (5 O), In at 2.26 Å (6 O)", "moved_from_there_Å": 0.05, "spin_in_s,_p_and_d": {"r²SCAN": "0.003 0.037 0.000", "LAK": "0.004 0.041 0.000", "HSE06": "0.004 0.037 0.000"}, "isotropic_coupling_MHz": {"r²SCAN": -29.8, "LAK": -31.6, "HSE06": -31.7}, "principal_values_MHz": {"r²SCAN": [-22.4, -22.5, -44.4], "LAK": [-24.0, -24.1, -46.6], "HSE06": [-24.1, -24.2, -46.9]}}, {"nucleus": "¹⁷O of atom 117", "neighbours_(and_how_many_O_each_metal_has)": "In at 2.13 Å (6 O), In at 2.13 Å (4 O), In at 2.14 Å (6 O), In at 2.31 Å (6 O)", "from_the_defect_Å": 3.58, "in_the_perfect_film": "In at 2.11 Å (5 O), In at 2.12 Å (6 O), In at 2.14 Å (6 O), In at 2.40 Å (6 O)", "moved_from_there_Å": 0.07, "spin_in_s,_p_and_d": {"r²SCAN": "0.004 0.032 0.000", "LAK": "0.004 0.036 0.000", "HSE06": "0.005 0.032 0.000"}, "isotropic_coupling_MHz": {"r²SCAN": -40.1, "LAK": -40.4, "HSE06": -44.0}, "principal_values_MHz": {"r²SCAN": [-33.6, -33.8, -52.9], "LAK": [-33.7, -34.0, -53.4], "HSE06": [-37.4, -37.6, -57.0]}}, {"nucleus": "¹¹⁵In of atom 41", "neighbours": "O at 2.07, 2.08, 2.11, 2.27 and 2.35 Å; nearest metal In at 2.94 Å", "from_the_defect_Å": 2.29, "in_the_perfect_film": "O at 2.13, 2.15, 2.19, 2.20, 2.35 and 2.38 Å; nearest metal In at 2.98 Å", "moved_from_there_Å": 0.19, "spin_in_s,_p_and_d": {"r²SCAN": "0.002 0.002 0.004", "LAK": "0.000 0.001 0.004", "HSE06": "0.002 0.003 0.003"}, "isotropic_coupling_MHz": {"r²SCAN": 51.4, "LAK": 8.8, "HSE06": 54.8}, "principal_values_MHz": {"r²SCAN": [44.0, 45.3, 64.9], "LAK": [1.0, 2.3, 23.2], "HSE06": [46.8, 47.7, 70.0]}}, {"nucleus": "¹¹⁵In of atom 6", "neighbours": "O at 2.08, 2.14, 2.15, 2.16, 2.19 and 2.54 Å; nearest metal In at 3.07 Å", "from_the_defect_Å": 5.44, "in_the_perfect_film": "O at 2.10, 2.14, 2.15, 2.16, 2.18 and 2.54 Å; nearest metal In at 3.09 Å", "moved_from_there_Å": 0.07, "spin_in_s,_p_and_d": {"r²SCAN": "0.002 0.001 0.001", "LAK": "0.002 0.001 0.001", "HSE06": "0.002 0.001 0.001"}, "isotropic_coupling_MHz": {"r²SCAN": 60.1, "LAK": 49.5, "HSE06": 59.1}, "principal_values_MHz": {"r²SCAN": [58.2, 58.3, 63.8], "LAK": [47.5, 47.6, 53.4], "HSE06": [57.0, 57.2, 63.1]}}, {"nucleus": "¹¹⁵In of atom 46", "neighbours": "O at 2.04, 2.06, 2.14, 2.15 and 2.41 Å; nearest metal In at 3.07 Å", "from_the_defect_Å": 5.38, "in_the_perfect_film": "O at 2.03, 2.05, 2.13, 2.14 and 2.41 Å; nearest metal In at 3.09 Å", "moved_from_there_Å": 0.06, "spin_in_s,_p_and_d": {"r²SCAN": "0.003 0.001 0.000", "LAK": "0.002 0.001 0.000", "HSE06": "0.003 0.001 0.000"}, "isotropic_coupling_MHz": {"r²SCAN": 84.3, "LAK": 69.6, "HSE06": 78.7}, "principal_values_MHz": {"r²SCAN": [82.3, 82.5, 88.2], "LAK": [67.4, 67.6, 73.8], "HSE06": [76.5, 76.7, 82.9]}}, {"nucleus": "¹¹⁵In of atom 8", "neighbours": "O at 2.08, 2.15, 2.18, 2.20, 2.26 and 2.31 Å; nearest metal Zn at 3.03 Å", "from_the_defect_Å": 4.94, "in_the_perfect_film": "O at 2.09, 2.12, 2.17, 2.22, 2.31 and 2.40 Å; nearest metal Zn at 3.01 Å", "moved_from_there_Å": 0.15, "spin_in_s,_p_and_d": {"r²SCAN": "0.002 0.000 0.000", "LAK": "0.002 0.000 0.000", "HSE06": "0.002 0.000 0.000"}, "isotropic_coupling_MHz": {"r²SCAN": 66.3, "LAK": 51.8, "HSE06": 64.1}, "principal_values_MHz": {"r²SCAN": [65.6, 65.7, 67.5], "LAK": [51.1, 51.5, 52.9], "HSE06": [63.4, 63.5, 65.6]}}], "ESR_pattern's_standard_deviation_mT": {"whole": {"r²SCAN": 399.2, "LAK": 417.0, "HSE06": 428.4}, "without_the_nucleus_that_adds_most": {"r²SCAN": 18.7, "LAK": 13.7, "HSE06": 17.3}}, "run_times": ["r²SCAN single point with spin, and hyperfine couplings, in VASP (167 atoms): 2,753 s on 16 vCPUs (AMD EPYC).", "LAK single point with spin, and hyperfine couplings, in VASP (167 atoms): 1,574 s on 16 vCPUs (AMD EPYC).", "HSE06 single point with spin, and hyperfine couplings, in VASP (167 atoms): 3,189 s on 32 vCPUs (AMD EPYC)."]}